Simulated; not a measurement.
{"formula": "TlCaVF6", "space_group": "Imma", "property": "effective masses", "method": {"name": "r²SCAN+U without spin–orbit coupling or phonons, as the bare bands' conductivity masses, averaged over each edge's carriers at 300 K", "program": "The DFT code and BoltzTraP2 26.3.1"}, "notes": ["A carrier's mass is the harmonic mean over directions.", "The distance to the next band is the least at one k-point, among the states within 0.1 eV of the edge.", "A density-of-states mass is that of one band with both spins which would hold as many carriers.", "The moments are held in their order, which a real crystal may have lost at 300 K. Another order, even of nearly the same energy, can halve or double a heavy mass.", "Values are capped at 50 mₑ. A heavier mass is only rough, and the interpolation's noise can make it far too light.", "These masses can depend strongly on the U, and with the same U two codes differed by a quarter in one of our tests. Real carriers in such a crystal may hop as small polarons, which are left out.", "Coordinates of k are in the reciprocal axes of the conventional cell.", "The remaining notes are on the crystal's structure and ground state.", "In our tests on five chlorides and bromides, the gap in r²SCAN with a U was up to 1.5 eV too narrow. We have tested no fluoride, whose gap may be several eV too narrow.", "r²SCAN+U can choose the wrong magnetic order, or give one to a crystal that really has none."], "caution": "Some of these results are doubtful; see the notes after them.", "structure": {"cell": {"a": 7.518, "b": 7.401, "c": 10.087}, "sites": [["Tl", "4e", 0, 0.25, 0.6446], ["Ca", "4c", 0.25, 0.25, 0.25], ["V", "4a", 0, 0, 0], ["F", "4e", 0, 0.25, 0.3642], ["F", "4e", 0, 0.25, 1.0724], ["F", "16j", 0.1801, -0.0282, 0.1314]], "relaxed_in": "r²SCAN+U (U = 1 eV on V)", "starting_structure": "a calculated one from the Alexandria database"}, "values": {"electron_mass_mₑ": 41, "electron_masses_by_direction_mₑ": {"along c": 33, "along a": 40, "along b": "over 50"}, "electron_density_of_states_mass_mₑ": 15, "effective_density_of_conduction_states_at_300_K_per_cm3": 1.4e+21, "conduction_bottom_at": "Γ", "distance_to_the_next_conduction_band_of_its_spin_eV": 0.0, "distance_to_the_conduction_bottom_of_the_other_spin_eV": 1.2, "hole_mass_mₑ": 7.2, "hole_masses_by_direction_mₑ": {"along b": 3.1, "along c": 18, "along a": 29}, "hole_density_of_states_mass_mₑ": 5.9, "effective_density_of_valence_states_at_300_K_per_cm3": 3.6e+20, "valence_top_at": "zone-boundary point k = (0, 0, 1)", "distance_to_the_next_valence_band_of_its_spin_eV": 0.1, "distance_to_the_valence_top_of_the_other_spin_eV": 2.2}, "ground_state": {"method": "r²SCAN+U", "program": "dft", "energy_above_hull_meV_per_atom": 41, "magnetic_order": "ferromagnetic", "kind_of_order_is_decided_in_this_method": false}, "notes_on_the_results": {"notes": ["Electrons, whose edge lies at Γ: 32.7 mₑ along c, 40.4 along a and 55 along b, with a harmonic mean of 40.8. Their density-of-states mass, that of one band with both spins which would hold as many carriers as all their valleys do, is 14.7 mₑ. At the edge's own wavevector, the next band of its spin lies 0.03 eV higher. Among the states within 0.1 eV of the edge, that vertical distance falls to zero. The other spin's edge lies about 1.20 eV higher.", "The gap of these bands, 1.87 eV, is well under HSE06's, 3.61, but HSE06 can overstate the gaps of such compounds, so either may be the nearer.", "The remaining notes are on the crystal's structure and ground state.", "The crystal's relaxation moved far from the starting structure.", "The magnetic order is undecided, since the lowest states are too close to rank with confidence.", "The gap depends on the order: in r²SCAN+U and on the same k-points, another state, with opposed spins and no net moment, has a gap that is 0.07 eV wider."], "on_the_method": {"known_error": "We have no test on magnets or on bands as narrow as its electrons' and holes', whose masses depend strongly on the functional and the U, and whose real carriers often hop as small polarons."}}, "run_times": {"this_property": ["r²SCAN+U single point with band energies, 5 runs (18 atoms, 144 k-points, spin-polarised): from 24 s (bands at 42 k-points) to 87 s (bands at 320 k-points) on 16 vCPUs (Intel Xeon), summing to 5.0 min.", "BoltzTraP2, band interpolation and Boltzmann transport (18 atoms, 6 bands, 278 irreducible k-points): 5 s on 4 vCPUs (AMD EPYC).", "Together these used 81 vCPU-minutes."]}}